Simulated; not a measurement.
{"title": "On bare bixbyite In₂O₃(111), one In atom takes 3 Cl and then 1 PMe₃", "sort": "ligand addition", "process": "A model of a step in thermal atomic layer etching. Materials and reagents are varied systematically, so this pair needn't be a known or workable etch.", "surface": "bare bixbyite In₂O₃(111). The reacting atom is one of the top In atoms, chosen for its low coordination. It starts with 5 O as neighbours.", "notation": "Each energy is that of its equation's right side less the left, so it's negative where energy is released. What isn't in square brackets is a gas. PMe₃ is trimethylphosphine.", "series": [{"series": "On oxides, a metal atom takes 3 Cl and then 1 PMe₃", "what_changes": "the surface", "here": "bare bixbyite In₂O₃(111)"}, {"series": "On the (111) face of a bixbyite oxide, a metal atom takes 3 Cl and then 1 PMe₃", "what_changes": "the compound", "here": "In₂O₃"}, {"series": "On bare bixbyite In₂O₃(111), one In atom takes 3 Cl and then 1 of a neutral base", "what_changes": "the ligand", "here": "PMe₃"}, {"series": "On bare bixbyite In₂O₃(111), one In atom takes 3 Cl and then one PMe₃ after another", "what_changes": "their number", "here": 1}], "method": {"slab": "The slab was cut from the bulk crystal, with 3 trilayers, of which the lowest is held. Its back is bare and relaxed. For this record DFT relaxed all but the 40 held atoms of the slab's 120 (In₄₈O₇₂), in a periodic cell of 14.32 by 14.32 Å at 120° (1.78 nm²) that is 27.5 Å high.", "dft": "Plane-wave PAW DFT in our DFT code, with a cutoff of 570 eV (around which the plane waves fade out), the Γ point alone, Gaussian smearing of 0.02 eV and a dipole correction. Each gas is one molecule in a box, at the same cutoff. Structures were converged on r²SCAN+rVV10's own forces, to 0.03 eV/Å unless a doubt says otherwise, by our optimiser, in which a learned potential only chooses the next point. Each energy is then a single point with a search for lower electronic states, magnetic ones included. The values in HSE06-D3(BJ), rev-vdW-DF2, RPBE and ωB97M-V are such single points on r²SCAN+rVV10's structures, and not those methods' own minima or saddles. RPBE has no dispersion term, so can put a state that dispersion binds, as it does a large adsorbed molecule, far too high.", "search": "Each changed surface was searched with the potential PET-MAD-S 1.6, learned from r²SCAN without spin, with D3(BJ) added, in 480 to 816 relaxations from random starts, short hot dynamics, ligands placed anew, hops of anions and hops of protons. Only forms in which every ligand is whole and bonded to the reacting atom, and no other metal atom has moved by over 1.6 Å, were counted. Those counts include a deeper search, from new starts and with more moves of anions, for the surface with 3 Cl on its In atom and 3 H on its O atoms, the surface with 3 Cl and 1 PMe₃ on its In atom and 3 H on its O atoms and the surface without its In atom and with 3 H in its place. Some of its starts had the Cl and OH where other ligands' searches had put them. The vacancy was also searched without the limit on moves, which gained 0.1 eV at most. More starts were then made from these states' forms and their relatives' (with other ligands, or more or fewer, on this slab or a like one), and most were first relaxed and ranked with a second learned potential. Such a start led DFT to the given form of [the surface with 3 Cl on its In atom and 3 H on its O atoms] and [the surface with 3 Cl and 1 PMe₃ on its In atom and 3 H on its O atoms]. This record's counts and times leave out that ranking, and the starts that weren't kept. Molecules' shapes and spins were searched with the learned potential OrbMol-v2. DFT relaxed the lowest one or few of each, and its own lowest is given. A lower form may exist.", "crystal": "The bulk crystal is In₂O₃ in the space group Ia-3, relaxed in r²SCAN+rVV10, with a 3×3×3 mesh of k-points."}, "known_errors": ["This sort of step hasn't been checked against measurements on surfaces.", "A search with twice the effort and another seed led DFT to a form of one of the changed surfaces over 0.1 eV lower in 11 of 46 repeated cases (by up to 1.33 eV). Those repeats were made without any deeper search. On halides, slabs with 1.5 to 2.1 times the atoms changed 12 cases' energies by 0.076 eV on average (2.1% of their mean size), and by at most 0.22. VASP, on the same structures and where it found the same total moments, changed 26 cases' energies by 0.035 eV on average (1.3% of their mean size), and by at most 0.18. A finer k-mesh changed 24 cases' energies by 0.007 eV on average (0.2% of their mean size), and by at most 0.08.", "With two or more ligands on the atom, one search alone can miss a far lower form. ", "Molecules and crystals passed our check of the changes between like cases, against measured or tabulated enthalpies, which include the vibrations that these energies lack. r²SCAN+rVV10's mean errors, with their shares of the enthalpies' mean size, were 0.17 eV (5%) for 19 sublimations of halides, 0.10 eV (9%) for 13 gaseous dimers and adducts, 0.31 eV (33%) for 9 gas reactions that each exchange two to four F for Cl (half of it from InF₃ alone) and 0.33 eV (35%) for 4 reactions that form gaseous acetylacetonates. In the first two groups its values mostly lie above the enthalpies. On r²SCAN+rVV10's structures the four shares were 4, 8, 50 and 52% in HSE06-D3(BJ); 11, 10, 39 and 46% in rev-vdW-DF2; 43, 42, 41 and 53% in RPBE; 4, 5, 35 and 24% in ωB97M-V.", "Energies are electronic ones, extrapolated to no smearing, with no zero-point, thermal or entropy terms and no spin–orbit coupling. They hold for this slab and coverage, and the slab's size wasn't varied for this case.", "These are differences between minima. No barrier was calculated, nor any decomposition of the ligands, and each gas is the one written molecule, though some would condense or form larger ones."], "values": [{"quantity": "energy to take up the last ligand", "definition": "[the surface with 3 Cl on its In atom and 3 H on its O atoms] + PMe₃ → [the surface with 3 Cl and 1 PMe₃ on its In atom and 3 H on its O atoms]", "eV": {"r²SCAN+rVV10": -1.18, "HSE06-D3(BJ)": -1.3, "rev-vdW-DF2": -1.12, "ωB97M-V": -1.26}}, {"quantity": "energy for the atom to leave with its ligands", "definition": "[the surface with 3 Cl and 1 PMe₃ on its In atom and 3 H on its O atoms] → [the surface without its In atom and with 3 H in its place] + InCl₃(PMe₃)", "eV": {"r²SCAN+rVV10": 3.52, "HSE06-D3(BJ)": 3.43, "rev-vdW-DF2": 2.76, "ωB97M-V": 3.7}}, {"quantity": "energy of the whole removal from this site", "definition": "[the starting surface] + 3 HCl + PMe₃ → [the surface without its In atom and with 3 H in its place] + InCl₃(PMe₃)", "eV": {"r²SCAN+rVV10": -2.9, "HSE06-D3(BJ)": -3.06, "rev-vdW-DF2": -2.68, "RPBE": -2.64, "ωB97M-V": -2.83}, "agreement": "The 4 methods with dispersion agree on the sign, and span 0.38 eV, or 13% of r²SCAN+rVV10's value. RPBE, without dispersion, has the same sign as r²SCAN+rVV10."}, {"quantity": "energy of the whole removal from the bulk crystal", "definition": "[one In atom's share of the bulk crystal] + 3 HCl + PMe₃ → InCl₃(PMe₃) + 1.5 H₂O", "eV": {"r²SCAN+rVV10": -1.66, "HSE06-D3(BJ)": -1.91, "rev-vdW-DF2": -1.76, "RPBE": -2.33, "ωB97M-V": -1.65}, "agreement": "The 4 methods with dispersion agree on the sign, and span 0.26 eV, or 16% of r²SCAN+rVV10's value. RPBE, without dispersion, has the same sign as r²SCAN+rVV10."}], "notes": ["In the search for the surface with 3 Cl on its In atom and 3 H on its O atoms, the learned potential met a form 0.98 eV below the given one, in which a ligand was no longer bonded to the reacting atom, and which DFT didn't calculate. That form was passed over, so the state may be metastable.", "With 3 Cl, 3 of the surface's own O have changed site. That state's energy includes this, on which the methods can differ much.", "With 3 Cl, a ligand is mainly bonded to a neighbouring In atom.", "In the search for the surface with 3 Cl and 1 PMe₃ on its In atom and 3 H on its O atoms, the learned potential met a form 2.44 eV below the given one, in which a ligand was no longer bonded to the reacting atom, and which DFT didn't calculate. That form was passed over, so the state may be metastable.", "With 3 Cl and 1 PMe₃, 1 Cl lies under the surface, and no way there was calculated. So that state's energy isn't that of binding on top.", "With 3 Cl and 1 PMe₃, 2 of the surface's own O have changed site. That state's energy includes this, on which the methods can differ much.", "With 3 Cl and 1 PMe₃, a ligand is mainly bonded to a neighbouring In atom."], "states": {"about": "All of these are r²SCAN+rVV10's, unless a key names another method. An atom's number is its place in the cell, and a bonded neighbour is any atom within about 1.3 times the sum of the covalent radii. A slab's gap and edges are those of the whole thin slab at its k-points, surface states and underside included, so they aren't the material's own. Where a molecule has no bound empty level, its LUMO is a state of its box. The dipole is the whole cell's, and is positive where its positive end is on top. Numbers differ from state to state. Positions are those of the reacting atom, its ligands and their bonded neighbours, or of the atoms around a vacancy, with the vacuum along +z.", "each": [{"state": "the starting surface", "formula": "In₄₈O₇₂", "bonded_neighbours_Å": {"In107": "O116 2.10, O78 2.13, O109 2.13, O110 2.15, O89 2.30"}, "bonds_that_tie_it_to_the_surface_Å": {"In107": [2.1, 2.13, 2.13, 2.15, 2.3]}, "bader_charges_e": {"In107": 1.91}, "gap_eV": {"r²SCAN+rVV10": 1.42, "HSE06-D3(BJ)": 2.39}, "band_edges_from_the_vacuum_eV": {"r²SCAN+rVV10": {"highest_filled": -6.51, "lowest_empty": -5.09}, "HSE06-D3(BJ)": {"highest_filled": -7.19, "lowest_empty": -4.8}}, "dipole_e_Å": 0.0, "positions_Å": "O78 5.51 3.12 10.99; O89 3.23 4.23 12.35; In107 5.17 3.21 13.09; O109 6.97 2.15 13.48; O110 5.53 5.29 13.48; O116 3.66 1.83 13.58"}, {"state": "the surface with 3 Cl on its In atom and 3 H on its O atoms", "formula": "In₄₈H₃O₇₂Cl₃", "other_starts_relaxed_by_dft_lie_higher_by_eV": [0.63, 0.97, 0.97, 1.12, 1.3, 1.31, 1.39], "bonded_neighbours_Å": {"In107": "O110 2.00, O78 2.12, O89 2.14, Cl124 2.54, Cl125 2.68", "H121": "O109 0.96", "H122": "O116 0.96", "H123": "O118 0.96"}, "bonds_that_tie_it_to_the_surface_Å": {"In107": [2.0, 2.12, 2.14]}, "ligands'_bonds_to_metal_atoms_Å": ["Cl: Cl124–In93 2.80, Cl124–In105 2.70, Cl124–In107 2.54", "Cl: Cl125–In102 2.52, Cl125–In107 2.68", "Cl: Cl126–In99 2.52, Cl126–In106 2.82, Cl126–In107 3.08"], "rise_from_its_starting_place_Å": 0.02, "bader_charges_e": {"In107": 1.84, "Cl124": -0.61, "Cl125": -0.64, "Cl126": -0.65, "sum over the ligands": -1.89}, "gap_eV": {"r²SCAN+rVV10": 1.5, "HSE06-D3(BJ)": 2.49}, "dipole_e_Å": 0.3}, {"state": "the surface with 3 Cl and 1 PMe₃ on its In atom and 3 H on its O atoms", "formula": "In₄₈PC₃H₁₂O₇₂Cl₃", "other_starts_relaxed_by_dft_lie_higher_by_eV": [0.69, 0.86, 0.86, 1.29], "bonded_neighbours_Å": {"In107": "O116 2.07, O110 2.11, O89 2.26, Cl126 2.65, Cl125 2.99, P127 2.65", "H121": "O109 0.96", "H122": "O78 0.96", "H123": "O120 0.96"}, "bonds_that_tie_it_to_the_surface_Å": {"In107": [2.07, 2.11, 2.26]}, "ligands'_bonds_to_metal_atoms_Å": ["Cl: Cl124–In99 2.73, Cl124–In106 2.63, Cl124–In107 3.09", "Cl: Cl125–In102 2.76, Cl125–In105 2.79, Cl125–In107 2.99", "Cl: Cl126–In55 2.66, Cl126–In60 2.65, Cl126–In107 2.65", "PMe₃: P127–In107 2.65"], "rise_from_its_starting_place_Å": 0.83, "bader_charges_e": {"In107": 1.75, "Cl124": -0.68, "Cl125": -0.71, "Cl126": -0.7, "P127": 1.76, "sum over the ligands": -1.78}, "gap_eV": {"r²SCAN+rVV10": 1.46, "HSE06-D3(BJ)": 2.43}, "band_edges_from_the_vacuum_eV": {"r²SCAN+rVV10": {"highest_filled": -5.46, "lowest_empty": -4.0}, "HSE06-D3(BJ)": {"highest_filled": -6.19, "lowest_empty": -3.76}}, "dipole_e_Å": 0.95, "positions_Å": "In55 5.39 1.10 9.70; In60 7.23 4.20 9.89; O78 10.22 8.14 14.34; O89 3.25 4.15 12.25; In99 7.38 -0.20 12.97; In102 3.49 6.28 12.90; In105 1.70 2.80 13.10; In106 9.16 3.03 13.02; In107 4.66 3.55 13.92; O109 9.11 -0.87 14.23; O110 5.39 5.50 13.56; O116 3.48 1.84 13.87; O120 1.72 -0.99 14.10; H121 9.05 -0.82 15.19; H122 10.16 8.03 15.29; H123 1.74 -0.85 15.06; Cl124 7.27 2.02 14.55; Cl125 2.17 4.89 14.88; Cl126 5.89 2.80 11.70; P127 5.35 4.01 16.44; C128 4.25 5.12 17.38; C129 5.53 2.57 17.53; C130 6.93 4.91 16.50; H131 3.28 4.65 17.52; H132 4.71 5.33 18.35; H133 4.11 6.04 16.83; H134 4.57 2.06 17.60; H135 5.85 2.88 18.52; H136 6.26 1.88 17.11; H137 6.75 5.91 16.10; H138 7.69 4.42 15.90; H139 7.27 4.99 17.53"}, {"state": "PMe₃", "formula": "PC₃H₉", "bader_charges_e": {"P1": 1.6}}, {"state": "the surface without its In atom and with 3 H in its place", "formula": "In₄₇H₃O₇₂", "other_starts_relaxed_by_dft_lie_higher_by_eV": [0.07, 0.17], "bonded_neighbours_Å": {"H120": "O108 1.00", "H121": "O109 0.97", "H122": "O115 0.96", "O108": "H120 1.00, In106 2.19, In99 2.20", "O78": "In60 2.15, In55 2.18, In63 2.21", "O89": "In102 2.10, In105 2.11, In63 2.19", "O109": "H121 0.97, In104 2.14, In102 2.18", "O115": "H122 0.96, In93 2.16, In105 2.16"}, "gap_eV": {"r²SCAN+rVV10": 1.46, "HSE06-D3(BJ)": 2.44}, "dipole_e_Å": 0.03, "positions_Å": "O78 5.58 3.09 11.04; O89 3.15 4.25 12.43; O108 6.95 2.18 13.29; O109 5.50 5.57 13.58; O115 3.37 1.67 13.91; H120 6.40 2.57 12.55; H121 5.46 4.63 13.36; H122 4.22 2.13 13.91"}, {"state": "InCl₃(PMe₃)", "formula": "InPC₃H₉Cl₃", "bonded_neighbours_Å": {"In1": "Cl3 2.35, Cl2 2.35, Cl4 2.35, P5 2.58"}, "bader_charges_e": {"In1": 1.54, "Cl2": -0.63, "Cl3": -0.63, "Cl4": -0.63, "P5": 1.78}, "homo_lumo_gap_eV": {"r²SCAN+rVV10": 5.19, "HSE06-D3(BJ)": 5.96}, "positions_Å": "In1 7.66 9.77 7.58; Cl2 9.43 10.86 6.47; Cl3 6.19 8.53 6.22; Cl4 6.66 10.96 9.35; P5 8.91 7.90 8.86; C6 9.84 6.81 7.76; C7 10.09 8.57 10.05; C8 7.78 6.84 9.80; H9 10.56 7.41 7.20; H10 9.15 6.35 7.05; H11 10.36 6.04 8.33; H12 10.61 7.77 10.58; H13 10.82 9.19 9.52; H14 9.56 9.20 10.76; H15 7.22 7.46 10.51; H16 8.33 6.07 10.34; H17 7.07 6.38 9.11"}, {"state": "HCl", "formula": "HCl", "bonded_neighbours_Å": {"H1": "Cl2 1.28"}, "bader_charges_e": {"H1": 0.29, "Cl2": -0.29}}, {"state": "H₂O", "formula": "H₂O", "bonded_neighbours_Å": {"H1": "O2 0.96"}, "bader_charges_e": {"H1": 0.57, "O2": -1.14}}]}, "run_times": ["r²SCAN+rVV10 relaxation in our DFT code, with the learned potential PET-MAD choosing the steps, 24 runs (120 to 139 atoms): 43 to 872 s each on 16 vCPUs (AMD EPYC, AMD EPYC 9755, Intel Xeon, Intel Xeon 6975P-C).", "r²SCAN+rVV10 single point in our DFT code, with a search for lower electronic states, 24 runs (120 to 139 atoms): 70 to 396 s each on 16 vCPUs (AMD EPYC, AMD EPYC 9755, Intel Xeon).", "search for low forms with the learned potential PET-MAD and D3(BJ), 20 runs (122 to 150 atoms): 722 to 8,213 s each on 16 vCPUs (AMD EPYC, Intel Xeon).", "search for low forms with the learned potential PET-MAD and D3(BJ), 2 runs (120 to 122 atoms): 1,525 to 2,192 s each on 32 vCPUs (AMD EPYC).", "rev-vdW-DF2 single point in our DFT code, with a search for lower electronic states, 5 runs (120 to 139 atoms): 56 to 156 s each on 16 vCPUs (AMD EPYC, AMD EPYC 9755).", "RPBE single point in our DFT code, with a search for lower electronic states, 5 runs (120 to 139 atoms): 35 to 118 s each on 16 vCPUs (AMD EPYC, AMD EPYC 9755).", "HSE06-D3(BJ) single point in our DFT code, with a search for lower electronic states, 4 runs (120 to 139 atoms): 15 to 20 s each on one H100.", "ωB97M-V single point in our DFT code, with a search for lower electronic states, 2 runs (120 to 122 atoms): 31 to 50 s each on one H200.", "ωB97M-V single point in our DFT code, with a search for lower electronic states, 3 runs (122 to 139 atoms): 39 to 68 s each on one H100.", "search for a molecule's low forms with the learned potential OrbMol-v2, 4 runs (2 to 17 atoms): 8 to 44 s each on 8 vCPUs (AMD EPYC).", "r²SCAN+rVV10 relaxation of a molecule in our DFT code, with the learned potential OrbMol-v2 choosing the steps, 4 runs (2 to 17 atoms): 13 to 61 s each on 16 vCPUs (AMD EPYC).", "r²SCAN+rVV10 single point of a molecule in our DFT code, with a search for lower electronic states, 4 runs (2 to 17 atoms): 32 to 97 s each on 8 vCPUs (AMD EPYC).", "rev-vdW-DF2 single point of a molecule in our DFT code, with a search for lower electronic states, 4 runs (2 to 17 atoms): 18 to 51 s each on 8 vCPUs (AMD EPYC).", "RPBE single point of a molecule in our DFT code, with a search for lower electronic states, 4 runs (2 to 17 atoms): 9 to 30 s each on 8 vCPUs (AMD EPYC).", "HSE06-D3(BJ) single point of a molecule in our DFT code, with a search for lower electronic states, 3 runs (2 to 13 atoms): 17 to 32 s each on 8 vCPUs (AMD EPYC).", "ωB97M-V single point of a molecule in our DFT code, with a search for lower electronic states, 3 runs (2 to 13 atoms): 60 to 83 s each on 8 vCPUs (AMD EPYC).", "HSE06-D3(BJ) single point in our DFT code, with a search for lower electronic states (122 atoms): 17 s on one H200.", "HSE06-D3(BJ) single point of a molecule in our DFT code, with a search for lower electronic states (17 atoms): 15 s on one H200.", "ωB97M-V single point of a molecule in our DFT code, with a search for lower electronic states (17 atoms): 28 s on one H200.", "r²SCAN+rVV10 single point of the bulk crystal in our DFT code, with a search for lower electronic states (40 atoms): 20 s on 16 vCPUs (AMD EPYC).", "rev-vdW-DF2 single point of the bulk crystal in our DFT code, with a search for lower electronic states (40 atoms): 20 s on 16 vCPUs (Intel Xeon).", "RPBE single point of the bulk crystal in our DFT code, with a search for lower electronic states (40 atoms): 14 s on 16 vCPUs (Intel Xeon).", "HSE06-D3(BJ) single point of the bulk crystal in our DFT code, with a search for lower electronic states (40 atoms): 23 s on one H100.", "ωB97M-V single point of the bulk crystal in our DFT code, with a search for lower electronic states (40 atoms): 45 s on one H200."]}